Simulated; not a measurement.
{"formula": "K3AgMo2O8", "space_group": "P-3m1", "property": "spin–orbit splittings at the band edges", "method": {"name": "r²SCAN with spin–orbit coupling", "program": "dft", "known_error": "In our tests on 11 semiconductors with no atom heavier than tellurium, r²SCAN's split-off energies were typically 5% under the measured ones (in Carrier and Wei, arXiv:cond-mat/0403409), while its gaps are usually too narrow, and its spin splittings have had only one test against measurement (Sakano et al., arXiv:1205.3005)."}, "notes": ["The bands, and so the gap, were made self-consistent with spin–orbit coupling, with no atom moved.", "The crystal has an inversion, which with time reversal keeps every level twofold, so no band's spins are split.", "Coordinates of k are in the reciprocal axes of the conventional cell.", "The remaining notes are on the crystal's structure and ground state.", "r²SCAN puts Cu's and Ag's filled d levels too high, so such a compound's gap is typically 0.8 to 1.5 eV too narrow, and can close."], "structure": {"cell": {"a": 6.003, "c": 7.698}, "sites": [["K", "1a", 0, 0, 0], ["K", "2d", "1/3", "2/3", 0.3512], ["Ag", "1b", 0, 0, 0.5], ["Mo", "2d", "1/3", "2/3", 0.7938], ["O", "2d", "1/3", "2/3", 0.0218], ["O", "6i", 0.1747, 0.8253, 0.7087]], "relaxed_in": "r²SCAN", "starting_structure": "a calculated one from the Alexandria database"}, "values": {"r²SCAN_gap_without_the_coupling_eV": 3.57, "r²SCAN_gap_with_the_coupling_eV": 3.48, "valence_top_at": "A", "conduction_bottom_at": "near k = (0, 0.42, 0.38)", "valence_spin_splitting_meV": 0, "valence_spin_splitting_coefficient_α_eV_Å": 0, "conduction_spin_splitting_meV": 0, "conduction_spin_splitting_coefficient_α_eV_Å": 0}, "ground_state": {"method": "r²SCAN", "program": "dft", "energy_above_hull_meV_per_atom": 14, "magnetic_order": "none"}, "notes_on_the_results": {"notes": ["Without the coupling, neither edge is a threefold level that lies clear of the other bands, so no split-off energy is given."]}, "run_times": {"this_property": ["r²SCAN+SOC single point with band energies (14 atoms, 36 k-points, with a search for the band edges over many further k-points): 12 s on 16 vCPUs (Intel Xeon)."]}}